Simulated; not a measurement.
{"formula": "MgZrSb", "space_group": "I4/mmm", "property": "electric field gradients and quadrupole couplings", "method": {"name": "r²SCAN", "program": "dft", "known_error": "In our tests on 74 crystals, 83 quadrupole couplings of various elements lay typically 10% from the measured ones, and within 25% four times in five, though small ones can be far off."}, "notes": ["The gradients are for atoms at rest. Vzz is the tensor's principal value of largest size. A coupling is the size of eQVzz/h, for the isotope's tabulated quadrupole moment Q (Stone, IAEA, INDC(NDS)-0833, 2021).", "Spin–orbit coupling is left out, which can move the gradients at and beside Sb. In our tests it moved some heavy elements' by next to nothing, and Bi's in Bi₂Se₃ by over half."], "caution": "Some of these results are doubtful; see the notes after them.", "structure": {"cell": {"a": 4.364, "c": 14.818}, "sites": [["Mg", "4e", 0, 0, 0.1607], ["Zr", "4c", 0, 0.5, 0], ["Sb", "4e", 0, 0, 0.3558]], "relaxed_in": "r²SCAN", "starting_structure": "a calculated one, made by putting other elements into a structure from the Materials Project or the Crystallography Open Database and relaxing it with the learned potential PET-OMat"}, "values": {"sites": {"Mg": {"Vzz_1e21_V_per_m2": -1.42, "asymmetry": 0.0, "isotope": "25Mg", "quadrupole_coupling_size_MHz": 6.84, "highest_NQR_line_MHz": 2.05}, "Zr": {"Vzz_1e21_V_per_m2": -4.85, "asymmetry": 0.96, "isotope": "91Zr", "quadrupole_coupling_size_MHz": 20.6, "highest_NQR_line_MHz": 5.5}, "Sb": {"Vzz_1e21_V_per_m2": -9.05, "asymmetry": 0.0, "Vzz_axis": "along c (towards a neighbouring Mg)", "isotope": "121Sb", "quadrupole_coupling_size_MHz": 119, "highest_NQR_line_MHz": 35.6}}}, "ground_state": {"method": "r²SCAN", "program": "dft", "energy_above_hull_meV_per_atom": 48, "magnetic_order": "none"}, "notes_on_the_results": {"notes": ["By Löwdin's projections, Sb's p orbital along the axis of Vzz holds 1.47 electrons, and the two across it 1.42 each on average. These counts move charge from anions to cations, so they compare only between sites with like neighbours, and to about 0.03 electron. In our tests an imbalance of under 0.2 electron followed the gradient poorly.", "At Mg and Zr, a coarser mesh of k-points may change the gradient by up to a quarter, or by 0.04 × 10²¹ V/m² where it is small.", "Where the asymmetry is near 1, Vzz's sign and axis say little.", "The remaining notes are on the crystal's structure and ground state.", "The crystal lies 48 meV per atom above another structure of this formula, one from Alexandria in space group P4/nmm."]}, "run_times": {"this_property": ["r²SCAN single point with electric field gradients (6 atoms, 3,087 k-points): 9 s on 16 vCPUs (AMD EPYC).", "r²SCAN single point with electric field gradients (6 atoms, 1,728 k-points): 17 s on 4 vCPUs (AMD EPYC).", "r²SCAN single point (6 atoms, 800 k-points): 14 s on 4 vCPUs (AMD EPYC).", "Together these used 4.5 vCPU-minutes."]}}